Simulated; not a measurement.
{"material": "amorphous Si₄₆S₄₀Te₁₄", "nominal_atomic_percent": {"S": 40.0, "Si": 46.0, "Te": 14.0}, "how_its_cells_were_made": "A learned potential (a NEP) cooled 6 melts of about 100 atoms (starting temperature 1200 K) at 0.7 K/ps, under 0.3 GPa, and another, PET-MAD, annealed them. VASP, in r²SCAN+rVV10 without spin, then relaxed each glass's atoms and volume at 0 K. The melts were cooled under a load, which was chosen to bring six trial glasses near their measured densities. So fast a quench leaves more disorder than a real glass has, and the composition may really crystallise or unmix.", "cell": "Number 2 of 6. One cell's values scatter about the glass's.", "atoms_in_the_cell": {"S": 40, "Si": 46, "Te": 14}, "structure": {"method": "A learned potential's quench, last relaxed in r²SCAN+rVV10 by our DFT code.", "cubic_cell_side_angstrom": 14.114, "positions_angstrom": {"S": [[7.43, 12.12, 4.02], [9.8, 3.21, 1.67], [1.25, 3.29, 7.02], [12.99, 0.34, 4.4], [3.06, 9.61, 3.69], [6.56, 0.02, 6.73], [3.8, 2.75, 11.95], [3.69, 3.08, 1.11], [11.96, 11.33, 10.03], [2.43, 0.28, 0.1], [5.96, 0.63, 13.84], [10.04, 5.26, 11.89], [13.54, 6.17, 7.36], [7.21, 3.93, 13.35], [7.48, 12.27, 11.74], [9.37, 0.77, 13.2], [10.53, 0.29, 10.06], [7.17, 1.44, 10.51], [4.48, 13.46, 10.94], [11.43, 11.6, 4.29], [1.7, 0.93, 9.72], [11.66, 13.61, 1.35], [3.72, 6.28, 13.87], [9.56, 0.41, 4.72], [12.24, 7.33, 10.36], [12.26, 10.68, 13.4], [11.45, 9.41, 7.5], [4.3, 13.3, 3.83], [8.82, 11.86, 8.2], [1.31, 6.21, 2.38], [4.35, 4.45, 8.58], [2.25, 14.07, 6.47], [1.84, 9.08, 0.46], [6.38, 6.72, 6.91], [9.29, 8.99, 9.95], [0.12, 6.24, 13.5], [1.58, 1.26, 3.45], [11.83, 13.51, 7.34], [7.17, 5.08, 9.9], [5.02, 10.97, 6.37]], "Si": [[5.08, 7.21, 5.29], [3.64, 9.25, 1.62], [2.36, 1.62, 7.79], [4.46, 2.31, 8.48], [9.19, 1.54, 11.21], [13.26, 5.72, 9.42], [8.2, 4.61, 1.08], [4.55, 2.75, 4.95], [8.68, 6.73, 1.84], [6.84, 4.45, 3.0], [11.81, 5.72, 6.15], [8.69, 0.93, 6.57], [3.23, 0.82, 4.75], [10.14, 3.62, 10.51], [8.84, 4.36, 8.67], [1.96, 1.9, 1.46], [9.87, 13.72, 8.16], [4.96, 9.53, 4.73], [4.99, 5.85, 3.33], [6.96, 10.04, 3.59], [8.42, 4.79, 4.67], [12.67, 12.85, 3.05], [6.33, 14.07, 11.83], [9.91, 6.16, 7.52], [4.82, 7.2, 1.38], [8.09, 3.23, 6.66], [3.71, 1.27, 10.42], [8.3, 6.79, 5.9], [10.33, 10.53, 8.94], [7.03, 10.05, 1.21], [11.34, 13.48, 5.29], [10.78, 7.86, 8.87], [2.38, 4.88, 7.92], [9.28, 12.73, 12.84], [1.82, 6.95, 0.44], [3.13, 4.5, 4.01], [11.81, 6.1, 2.39], [7.91, 5.39, 11.92], [11.48, 12.1, 11.97], [13.06, 12.44, 0.19], [13.81, 5.3, 1.31], [5.93, 2.24, 6.73], [4.04, 1.6, 13.71], [10.37, 4.48, 3.33], [6.98, 7.78, 0.64], [5.76, 12.61, 5.21]], "Te": [[2.64, 6.44, 5.84], [12.02, 3.47, 5.05], [12.57, 3.33, 9.97], [0.55, 11.82, 2.02], [4.86, 11.2, 0.61], [12.38, 7.49, 4.43], [13.29, 13.86, 12.27], [13.76, 2.79, 0.94], [6.97, 7.67, 12.23], [9.1, 11.5, 0.96], [10.78, 7.64, 0.73], [1.56, 5.79, 10.1], [8.82, 9.1, 5.04], [6.32, 2.0, 3.28]]}}, "density": {"method": "The volume that VASP's r²SCAN+rVV10 gave after the learned potential's quench.", "known_error": "It was about 4% under the measured density in 32 chalcogenide glasses and films.", "g_per_cm3": 2.58}, "thermal_conductivity": {"method": "Calculated by the harmonic theory of Allen and Feldman, in r²SCAN+rVV10 without spin, by our plane-wave PAW DFT code. That relaxed the cell's atoms again at its volume, to 0.003 eV/Å, and found its force constants by perturbation theory, at 300 eV and Γ. They were interpolated to 4×4×4 wavevectors, with the long-ranged forces of the Born charges. A mode's diffusivity sums its couplings to the others by the heat flux, and we gave that sum's delta function a Gaussian's standard deviation of 0.76 meV, which is four spacings of the lower half of the modes. The modes have Bose–Einstein statistics, and the structure is frozen at every temperature. Anharmonicity, the long free paths of sound waves, any electrons' heat and a film's interfaces are left out.", "known_error": "It usually reads low, and it failed its check on changes. For about 35 chalcogenide glasses and films at room temperature, it gave a median of about 0.75 of the measured value, and 0.6 to 1.15 for eight in ten. Most bulk selenides read about 0.7, as did Ge₂Sb₂Te₅, the best-measured film, while one laboratory's films and two Te-rich glasses mostly read high. It followed the changes among bulk Ge–Ga–Se glasses, but among like tellurides it did worse than assuming none. Other temperatures are unchecked, and many such glasses soften or crystallise below 600 K.", "at_300_k_w_per_m_k": 0.217, "along_x_y_and_z_at_300_k_w_per_m_k": [0.173, 0.214, 0.263], "by_temperature_w_per_m_k": {"100 K": 0.158, "150 K": 0.185, "200 K": 0.201, "250 K": 0.21, "300 K": 0.217, "400 K": 0.224, "500 K": 0.228, "600 K": 0.23}}, "dielectric_response": {"method": "Perturbation theory in r²SCAN+rVV10 by our DFT code, on one shifted k-point, with the ions' part from the harmonic modes at Γ. One soft mode can dominate that part in a cell.", "known_error": "These weren't checked against measurements, and defect levels in a quenched cell's gap can inflate them. In 99 chalcogenide cells the electronic constant was a median 6% above that of a method in VASP, and the static one 9%.", "electronic_dielectric_constant": 5.76, "static_dielectric_constant": 7.48, "mean_born_charges_e": {"S": -1.51, "Si": 1.56, "Te": -0.81}}, "run_times": ["r²SCAN+rVV10 relaxation, perturbation theory with a field and Allen–Feldman sums in our DFT code (100 atoms): 577 s on 16 vCPUs (AMD EPYC)."]}